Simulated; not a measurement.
{"formula": "La2PdSn8", "space_group": "P4/mmm", "property": "Mössbauer parameters", "of": {"nucleus": "119Sn"}, "method": {"name": "r²SCAN", "program": "dft", "known_error": "In our tests its isomer shifts missed 27 measured ones by 0.12 mm/s on average, and its splittings were typically a quarter off, and too large for tin(II)."}, "notes": ["The parameters are for atoms at rest. Velocities are for the γ ray of 23.87 keV. The splitting has the sign of eQVzz, for the excited level's tabulated quadrupole moment Q of −132 mb (Stone, IAEA, INDC(NDS)-0833, 2021). A site's number counts its element's sites in the structure's order.", "The isomer shift is against CaSnO₃ or SnO₂, from the density at the nucleus by a straight line that is fitted to the measured shifts of 27 sites. How well it ranks similar crystals hasn't been tested.", "Spin–orbit coupling is left out, which can move the gradients at and beside Sn. In our tests it moved some heavy elements' by next to nothing, and Bi's in Bi₂Se₃ by over half.", "The remaining notes are on the crystal's structure and ground state.", "r²SCAN puts grey tin, the reference for Sn, about 0.1 eV per atom too far below white tin, the metal (against the real difference in Mehl et al., arXiv:2010.07168). So a metal's formation energy can be about 0.1 eV too high for each Sn atom, as our fit to measured intermetallics also finds, with a wide scatter. That changes its energy above the hull only where elemental Sn is a competing phase."], "structure": {"cell": {"a": 4.804, "c": 12.599}, "sites": [["La", "2g", 0, 0, 0.3144], ["Pd", "1a", 0, 0, 0], ["Sn", "2e", 0, 0.5, 0.5], ["Sn", "2h", 0.5, 0.5, 0.306], ["Sn", "4i", 0, 0.5, 0.1215]], "relaxed_in": "r²SCAN", "starting_structure": "a calculated one from the Alexandria database"}, "values": {"sites": {"Sn1": {"isomer_shift_mm_per_s": 2.43, "quadrupole_splitting_mm_per_s": -1.59, "Vzz_1e21_V_per_m2": 19.2, "asymmetry": 0.09, "Vzz_axis": "at right angles to c"}, "Sn2": {"isomer_shift_mm_per_s": 2.55, "quadrupole_splitting_mm_per_s": -1.59, "Vzz_1e21_V_per_m2": 19.2, "asymmetry": 0, "Vzz_axis": "along c"}, "Sn3": {"isomer_shift_mm_per_s": 2.46, "quadrupole_splitting_mm_per_s": -1.0, "Vzz_1e21_V_per_m2": 12.0, "asymmetry": 0.01, "Vzz_axis": "at right angles to c"}}, "mean_isomer_shift_mm_per_s": 2.47}, "ground_state": {"method": "r²SCAN", "program": "dft", "energy_above_hull_meV_per_atom": 98, "magnetic_order": "none"}, "notes_on_the_results": {"notes": ["By Löwdin's projections, Sn1's valence shell holds 1.51 s and 2.52 p electrons, of which the p orbital along the axis of Vzz holds 0.71 electrons, and the two across it 0.90 each on average; Sn2's valence shell holds 1.54 s and 2.48 p electrons, of which the p orbital along the axis of Vzz holds 0.70 electrons, and the two across it 0.89 each on average; Sn3's valence shell holds 1.53 s and 2.49 p electrons, of which the p orbital along the axis of Vzz holds 0.75 electrons, and the two across it 0.87 each on average. These counts move charge from anions to cations, so they compare only between sites with like neighbours, and to about 0.03 electron. In our tests an imbalance of under 0.2 electron followed the gradient poorly. In a few test crystals an s electron was worth about +3.6 mm/s of shift, and a p electron −0.4."]}, "run_times": {"this_property": ["r²SCAN single point with electric field gradients (11 atoms, 845 k-points): 10 s on 16 vCPUs (AMD EPYC).", "r²SCAN single point with electric field gradients (11 atoms, 300 k-points): 22 s on 4 vCPUs (AMD EPYC).", "r²SCAN single point (11 atoms, 300 k-points): 42 s on 4 vCPUs (AMD EPYC).", "Together these used 6.9 vCPU-minutes."]}}